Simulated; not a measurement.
{"material": "amorphous Al₆₆La₃₄ oxide", "family": "amorphous high-κ oxides", "design": {"base": "Al", "second": "La", "second_percent": 34, "third": null, "third_percent": 0, "fourth": null, "fourth_percent": 0, "nitrogen": 0}, "nominal_atomic_percent": {"Al": 26.4, "La": 13.6, "O": 60.0}, "method": "One cell of this glass, which learned potentials quenched from the melt and DFT then relaxed. One cell's values scatter about the glass's. Springs kept the hot anions from pairing. So fast a quench leaves more disorder than a real glass has, and the composition may really crystallise or unmix. VASP then calculated the cells in r²SCAN+rVV10 at one k-point, without spin. A cell counts as relaxed if no force is over 0.15 eV/Å. A learned potential proposes how the ions follow a strain or a field, and directions in which it slides are pinned. That can leave one cell's modulus a fifth too high. The moduli are Voigt's averages, an upper bound. Neighbours are counted within 1.32 times the cation's usual distance to its three nearest anions, and their means are over the cations. The mean bond length averages each kind of bond's median. The formation energy is from the elements' crystals and molecules, whose runs had their own cutoff and k-meshes, with no correction. The electrons' responses are plain r²SCAN's. The spectrum is of independent electrons on a finer mesh, with the empty bands raised by HSE06's shift. Tauc's line is fitted where α is 30,000 to 200,000 per cm, and no gap is given where it ends well below the cells' lowest transitions. The index is at 633 nm, from ε∞ in a finite field, with that spectrum's dispersion.", "check_against_measurements": {"summary": "Against measurements on dense films and bulk glasses of oxides and oxynitrides, this method's mean error, and its root-mean-square error in a change, were: density 1% low and 5% (45 cases); Young's modulus 18% low and 21% (29 cases); index 1% high and 3% (34 cases); dielectric constant κ 3% low and 37% (76 cases); Tauc gap 13% low and 23% (31 cases, and 1 with no value). Over amorphous materials of all sorts, they were 1% high and 2% for 50 bond lengths, and 1% high and 13% for 53 coordination numbers. No formation energy or thermal conductivity was compared.", "properties": {"density": {"bar": "met", "least_change_taken_as_resolved": "12%"}, "Young's modulus": {"bar": "missed, with an error in a change of 21% (23% among films), against a bar of 11% and 64% for predicting no change", "least_change_taken_as_resolved": "26%"}, "refractive index": {"bar": "missed, with an error in a change of 4.1% among films, against a bar of 3.5% and 19% for predicting no change", "least_change_taken_as_resolved": "7%"}, "dielectric constant κ": {"bar": "missed, with an error in a change of 37% (45% among films), against a bar of 15% and 90% for predicting no change", "least_change_taken_as_resolved": "57%"}, "Tauc gap": {"bar": "missed, with an error in a change of 23%, against a bar of 9% and 39% for predicting no change", "least_change_taken_as_resolved": "26%"}, "mean bond length": {"bar": "missed, with an error in a change of 2.7% among films, against a bar of 2% and 22% for predicting no change", "least_change_taken_as_resolved": "4%"}, "mean coordination number": {"bar": "missed, with an error in a change of 13% (15% among films), against a bar of 10% and 69% for predicting no change", "least_change_taken_as_resolved": "17%"}}}, "atoms_in_the_cell": {"Al": 26, "La": 14, "O": 60}, "density_g_per_cm3": 4.543, "youngs_modulus_gpa": 114.021, "mean_coordination": 5.35, "mean_bond_length_angstrom": 2.122, "formation_energy_ev_per_atom": -3.44, "static_dielectric_constant": 14.233, "refractive_index": 1.835, "tauc_gap_ev": 5.859, "bulk_modulus_gpa": 106.118, "shear_modulus_gpa": 43.16, "electronic_dielectric_constant": 3.299, "hse06_gap_between_levels_at_gamma_ev": 5.456, "failures": [], "structure_from_the_learned_potential": {"cubic_cell_side_angstrom": 10.976, "positions_angstrom": {"Al": [[9.547, 0.211, 10.062], [8.332, 4.612, 2.976], [6.802, 0.928, 2.284], [10.963, 5.08, 0.315], [5.266, 10.142, 10.969], [9.933, 1.999, 2.013], [7.864, 9.171, 1.135], [1.503, 10.326, 3.322], [2.926, 0.835, 0.673], [3.511, 8.578, 4.8], [0.536, 2.413, 10.47], [2.948, 8.753, 1.715], [7.624, 9.463, 6.108], [1.397, 3.841, 2.288], [6.377, 3.98, 5.632], [1.555, 6.068, 8.519], [4.855, 2.763, 0.48], [9.271, 10.827, 3.837], [8.086, 7.529, 3.849], [7.884, 6.231, 0.4], [5.849, 7.035, 5.694], [0.573, 1.784, 4.765], [1.283, 0.603, 8.63], [10.629, 3.727, 8.297], [5.566, 0.007, 5.061], [2.537, 0.102, 6.287]], "La": [[8.481, 1.439, 6.837], [7.937, 3.164, 10.605], [5.058, 5.459, 2.84], [5.195, 1.09, 8.269], [10.96, 8.205, 10.277], [3.906, 8.667, 8.094], [5.484, 4.902, 8.535], [10.903, 8.99, 6.8], [7.469, 8.18, 8.923], [9.42, 5.834, 6.299], [0.094, 7.339, 3.027], [3.468, 6.468, 10.914], [3.694, 2.265, 3.96], [2.329, 5.149, 5.657]], "O": [[8.385, 1.251, 9.26], [4.744, 4.126, 4.985], [3.135, 5.45, 8.1], [5.81, 9.922, 9.309], [5.804, 1.109, 3.705], [0.541, 2.269, 8.67], [4.123, 0.859, 5.892], [6.445, 7.031, 4.057], [1.623, 7.849, 8.433], [10.958, 10.465, 9.233], [2.448, 10.592, 1.855], [10.192, 1.45, 0.316], [6.399, 2.867, 6.993], [0.433, 5.305, 2.082], [0.517, 6.797, 5.317], [4.561, 4.588, 0.607], [9.917, 1.177, 4.874], [8.658, 8.54, 2.545], [5.113, 7.093, 9.199], [6.541, 10.378, 1.288], [5.562, 2.91, 9.78], [1.204, 3.586, 0.567], [2.3, 8.736, 3.506], [9.096, 6.035, 3.742], [9.661, 6.387, 0.404], [6.346, 8.328, 6.774], [7.433, 5.399, 9.874], [6.595, 5.597, 6.453], [7.788, 10.338, 4.576], [1.147, 5.95, 10.216], [3.868, 7.203, 2.072], [9.165, 3.532, 1.853], [10.239, 3.925, 10.039], [1.765, 1.1, 10.403], [1.524, 3.036, 5.474], [8.953, 9.715, 10.823], [7.14, 7.816, 0.301], [8.802, 9.961, 7.328], [0.478, 2.343, 2.946], [7.531, 3.877, 4.34], [1.439, 8.074, 1.054], [9.241, 3.632, 7.285], [1.897, 0.56, 4.501], [7.261, 5.347, 1.774], [4.07, 7.046, 5.518], [0.492, 5.079, 7.554], [8.641, 0.825, 2.46], [8.697, 8.055, 5.434], [0.852, 0.343, 6.844], [3.923, 9.037, 0.212], [4.506, 0.757, 10.866], [2.97, 0.072, 8.149], [9.685, 7.429, 8.178], [4.892, 9.516, 4.475], [6.391, 2.33, 1.314], [6.489, 10.955, 6.577], [10.786, 9.982, 3.455], [3.447, 2.268, 1.565], [2.711, 4.382, 3.29], [2.592, 9.306, 6.116]]}}, "structure_relaxed_by_dft": {"cubic_cell_side_angstrom": 10.964, "positions_angstrom": {"Al": [[9.519, 0.23, 10.006], [8.329, 4.573, 2.977], [6.816, 0.944, 2.308], [0.005, 5.108, 0.288], [5.251, 10.14, 0.024], [9.975, 1.984, 1.99], [7.862, 9.177, 1.132], [1.473, 10.341, 3.326], [2.908, 0.863, 0.706], [3.498, 8.557, 4.775], [0.545, 2.447, 10.461], [2.93, 8.752, 1.728], [7.595, 9.447, 6.087], [1.422, 3.794, 2.207], [6.348, 3.957, 5.621], [1.527, 6.112, 8.481], [4.865, 2.749, 0.482], [9.271, 10.842, 3.865], [8.069, 7.506, 3.823], [7.877, 6.228, 0.411], [5.831, 7.001, 5.679], [0.636, 1.539, 5.328], [1.303, 0.63, 8.656], [10.63, 3.735, 8.281], [5.562, 0.026, 5.045], [2.624, 0.043, 6.317]], "La": [[8.397, 1.442, 6.804], [7.943, 3.156, 10.609], [5.032, 5.42, 2.839], [5.196, 1.078, 8.284], [10.929, 8.228, 10.248], [3.897, 8.609, 8.119], [5.476, 4.887, 8.558], [10.852, 8.924, 6.742], [7.448, 8.183, 8.914], [9.376, 5.779, 6.251], [0.086, 7.316, 2.99], [3.431, 6.446, 10.922], [3.579, 2.245, 3.957], [2.304, 5.14, 5.626]], "O": [[8.338, 1.258, 9.208], [4.73, 4.106, 4.951], [3.133, 5.542, 8.079], [5.791, 9.915, 9.323], [5.781, 1.149, 3.706], [0.587, 2.301, 8.658], [4.142, 0.87, 5.924], [6.433, 6.999, 4.044], [1.579, 7.891, 8.404], [10.931, 10.489, 9.156], [2.458, 10.604, 1.887], [10.147, 1.475, 0.251], [6.367, 2.854, 6.99], [0.45, 5.284, 2.046], [0.491, 6.801, 5.311], [4.575, 4.587, 0.576], [9.944, 1.155, 4.945], [8.653, 8.515, 2.528], [5.135, 7.083, 9.224], [6.542, 10.385, 1.299], [5.557, 2.896, 9.767], [1.301, 3.68, 0.443], [2.274, 8.737, 3.504], [9.083, 6.011, 3.735], [9.655, 6.404, 0.402], [6.319, 8.296, 6.762], [7.433, 5.381, 9.871], [6.57, 5.57, 6.458], [7.761, 10.369, 4.572], [1.12, 6.021, 10.175], [3.814, 7.174, 2.089], [9.165, 3.509, 1.854], [10.229, 3.946, 10.016], [1.749, 1.1, 10.415], [1.551, 2.991, 5.522], [8.932, 9.729, 10.788], [7.145, 7.817, 0.297], [8.794, 9.951, 7.292], [0.59, 2.262, 2.712], [7.561, 3.858, 4.378], [1.402, 8.12, 1.051], [9.27, 3.594, 7.236], [1.923, 0.494, 4.57], [7.26, 5.332, 1.783], [4.059, 7.012, 5.463], [0.492, 5.085, 7.531], [8.662, 0.836, 2.477], [8.664, 8.049, 5.408], [0.914, 0.485, 6.809], [3.919, 9.023, 0.24], [4.492, 0.77, 10.881], [2.953, 0.032, 8.166], [9.66, 7.407, 8.124], [4.864, 9.528, 4.462], [6.404, 2.332, 1.315], [6.454, 10.907, 6.584], [10.761, 9.943, 3.526], [3.448, 2.311, 1.564], [2.686, 4.387, 3.284], [2.599, 9.256, 6.131]]}}, "run_times": ["melt and quench on the learned potential PET-MAD-S 1.6 (with VASP's single points, to correct its pressure), 6 runs (100 atoms): 3,684 to 6,560 s each on 4 vCPUs (AMD EPYC, Intel Xeon).", "r²SCAN+rVV10 relaxation in VASP, 6 runs (100 atoms): 450 to 1,632 s each on 16 vCPUs (AMD EPYC).", "r²SCAN response to a field in VASP, 4 runs (100 atoms): 1,449 to 2,441 s each on 16 vCPUs (AMD EPYC).", "r²SCAN+rVV10 force constants in VASP, 4 runs (100 atoms): 585 to 1,030 s each on 16 vCPUs (AMD EPYC).", "r²SCAN+rVV10 elastic constants in VASP, 6 runs (100 atoms): 993 to 2,954 s each on 16 vCPUs (AMD EPYC, Intel Xeon).", "HSE06 levels in VASP, 4 runs (100 atoms): 184 to 316 s each on 16 vCPUs (AMD EPYC).", "r²SCAN optical spectrum in VASP, 4 runs (100 atoms): 812 to 1,065 s each on 16 vCPUs (AMD EPYC, Intel Xeon)."]}